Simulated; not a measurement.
{"formula": "NbSiP", "space_group": "P4/nmm", "property": "surface energy and work function", "of": {"face": "(1 0 0)", "termination": "half a plane of NbSiP, with NbSiP at 1.71 Å beneath it as cut"}, "method": {"name": "r²SCAN on a slab", "program": "dft", "known_error": "In our r²SCAN tests, work functions were 0.2 eV too low on average and up to 0.7 (37 faces of 16 crystals), and five elements' mean surface energies within 21% of measurement; compounds' are untested."}, "notes": ["The surface stress is rough: in our test on one face of a metal, it went from 0.8 to 1.9 N/m with the mesh and the thickness.", "The cut leaves half of one plane on each side, and a face that ends in a whole plane can have very different values.", "The cut breaks 15.0 Nb–P (2.62 Å), 7.5 Nb–Nb (3.43 Å), 7.5 Nb–Si (2.67 Å) and 7.5 Si–Si (2.42 Å) bonds per nm², for the two new faces together.", "The slab is bare and stoichiometric. A learned potential (PET-OMat) chose its cut and starting positions, from which r²SCAN relaxed it. A reconstruction may have been missed, and no other thickness was tried."], "structure": {"origin_choice": 2, "cell": {"a": 3.429, "c": 7.753}, "sites": [["Nb", "2c", 0.25, 0.25, 0.2641], ["Si", "2a", 0.75, 0.25, 0], ["P", "2c", 0.25, 0.25, 0.6079]], "relaxed_in": "r²SCAN", "starting_structure": "a calculated one from the Alexandria database", "slab": {"atoms": 60, "thickness_A": 17.1, "surface_cell": {"a": 3.43, "b": 15.51, "gamma": 90.0}}}, "values": {"surface_energy_J_per_m2": 2.13, "work_function_eV": 4.75, "tensile_surface_stress_averaged_over_directions_N_per_m": 1.2, "outer_atoms_move_out_from_slab_middle_A": {"Si": 0.04, "Nb": -0.2, "P": -0.25}}, "ground_state": {"method": "r²SCAN", "program": "dft", "energy_above_hull_meV_per_atom": 16, "magnetic_order": "none"}, "notes_on_the_results": {"notes": ["Another cut of this face gives 2.04 J/m²."]}, "run_times": {"this_property": ["The learned potential PET-OMat, first guess at the structure, which DFT may not use (6 atoms): 7 s on 4 vCPUs (AMD EPYC).", "The learned potential PET-OMat, screening and relaxations of candidate slabs, 3 runs (at most 112 atoms): from 30 s (1 face) to 92 s (12 faces) on 16 vCPUs (Intel Xeon), summing to 2.6 min.", "r²SCAN relaxation in a fixed cell, 4 runs (cell with vacuum, 5 steps): from 9 s (12 atoms, 121 k-points) to 82 s (60 atoms, 33 k-points) on 16 vCPUs (Intel Xeon), summing to 2.9 min.", "r²SCAN single point, 4 runs: from 21 s (6 atoms, 2,304 k-points) to 49 s (6 atoms, 2,352 k-points) on 4 vCPUs (Intel Xeon), summing to 2.2 min.", "r²SCAN single point, 4 runs: from 21 s (12 atoms, 1,216 k-points) to 1.8 min (60 atoms, 64 k-points, cell with vacuum) on 16 vCPUs (Intel Xeon), summing to 3.3 min.", "Together these used 2.5 vCPU-hours.", "These runs were for 4 cuts of its faces together."]}}